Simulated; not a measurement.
{"formula": "CdPdBr5", "space_group": "C2/c", "property": "electric field gradients and quadrupole couplings", "method": {"name": "r²SCAN+rVV10", "program": "dft", "known_error": "In our tests on 74 crystals, 83 quadrupole couplings of various elements lay typically 10% from the measured ones, and within 25% four times in five, though small ones can be far off."}, "notes": ["The gradients are for atoms at rest. Vzz is the tensor's principal value of largest size. A coupling is the size of eQVzz/h, for the isotope's tabulated quadrupole moment Q (Stone, IAEA, INDC(NDS)-0833, 2021). A site's number counts its element's sites in the structure's order."], "caution": "Some of these results are doubtful; see the notes after them.", "structure": {"cell": {"a": 9.822, "b": 8.593, "c": 9.991, "beta": 112.34}, "sites": [["Cd", "4e", 0, 0.0661, 0.25], ["Pd", "4c", 0.25, 0.25, 0], ["Br", "4e", 0, 0.7458, 0.25], ["Br", "8f", 0.0976, 0.3151, 0.1383], ["Br", "8f", 0.2076, 0.0304, 0.5172]], "relaxed_in": "r²SCAN+rVV10", "starting_structure": "a calculated one from the Alexandria database"}, "values": {"sites": {"Cd": {"Vzz_1e21_V_per_m2": 10.4, "asymmetry": 0.33}, "Pd": {"Vzz_1e21_V_per_m2": null}, "Br1": {"Vzz_1e21_V_per_m2": 48.9, "asymmetry": 0.67, "Vzz_axis": "towards a neighbouring Pd", "isotope": "79Br", "quadrupole_coupling_size_MHz": 365, "highest_NQR_line_MHz": 195}, "Br2": {"Vzz_1e21_V_per_m2": 44.4, "asymmetry": 0.56, "Vzz_axis": "towards a neighbouring Pd", "isotope": "79Br", "quadrupole_coupling_size_MHz": 332, "highest_NQR_line_MHz": 174}, "Br3": {"Vzz_1e21_V_per_m2": 38.7, "asymmetry": 0.78, "Vzz_axis": "towards a neighbouring Pd", "isotope": "79Br", "quadrupole_coupling_size_MHz": 289, "highest_NQR_line_MHz": 159}}}, "ground_state": {"method": "r²SCAN+rVV10", "program": "dft", "energy_above_hull_meV_per_atom": 47, "magnetic_order": "none"}, "notes_on_the_results": {"notes": ["In 10²¹ V/m², Vzz comes out as −3.79 (asymmetry 0.42) at Pd. That isn't given as a value, since it's what is left of large parts that cancel, on which our codes have disagreed.", "By Löwdin's projections, Br1's p orbital along the axis of Vzz holds 1.52 electrons, and the two across it 1.92 each on average; Br2's p orbital along the axis of Vzz holds 1.54 electrons, and the two across it 1.92 each on average; Br3's p orbital along the axis of Vzz holds 1.56 electrons, and the two across it 1.91 each on average. These counts move charge from anions to cations, so they compare only between sites with like neighbours, and to about 0.03 electron. In our tests such counts followed large changes of a gradient, but not always those of about 10%.", "At Cd, a coarser mesh of k-points may change the gradient by up to a quarter, or by 0.04 × 10²¹ V/m² where it is small.", "The remaining notes are on the crystal's structure and ground state.", "The ground state's bands, in r²SCAN+rVV10, touch or overlap only slightly, and that functional can close a real gap."]}, "run_times": {"this_property": ["r²SCAN+rVV10 single point with electric field gradients, 2 runs (14 atoms): 32 s (240 k-points) and 39 s (512 k-points) on 16 vCPUs (Intel Xeon).", "r²SCAN+rVV10 single point (14 atoms, 240 k-points): 31 s on 16 vCPUs (Intel Xeon).", "Together these used 27 vCPU-minutes."]}}